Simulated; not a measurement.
{"formula": "SrBiBS4", "space_group": "C2/m", "property": "refractive index and optical absorption", "method": {"name": "r²SCAN+rVV10 by independent particles, moved to HSE06's gap, without excitons, local fields, phonons or spin–orbit coupling", "program": "dft", "known_error": "In our tests on 54 crystals with direct gaps over 1.2 eV, it missed the refractive index measured below the gap by 3% on average, while Abbe numbers were about a quarter too high, and absorption near the edge was often only half the measured."}, "notes": ["Local fields, which are strong in a molecule or a molecular ion, would lower the index most along its bonds, and can halve the birefringence. If p, d or f levels of Bi form a band edge, spin–orbit coupling mixes them, which can brighten a weak or forbidden transition, though not one that parity forbids, and can shrink the spread between polarisations.", "The onsets share the error of HSE06's gap. In our tests on 56 compounds of Tl, Pb or Bi, HSE06 without spin–orbit coupling missed the measured gap by 0.5 eV on average, and was usually too wide.", "Coordinates of k are in the reciprocal axes of the conventional cell.", "The remaining notes are on the crystal's structure and ground state.", "Without spin–orbit coupling, the gap in r²SCAN+rVV10 of a compound of Pb, Bi or Po can be far wider than the real one, as it is in PbTe and Bi₂Te₃.", "With spin–orbit coupling a gap in r²SCAN+rVV10 is usually too narrow, so it needn't be nearer the real one than the gap without."], "caution": "Some of these results are doubtful; see the notes after them.", "structure": {"cell": {"a": 14.269, "b": 6.168, "c": 7.489, "beta": 102.11}, "sites": [["Sr", "4i", 0.1836, 0, 0.1862], ["Bi", "4i", 0.4605, 0, 0.2421], ["B", "4i", 0.1058, 0, 0.6533], ["S", "4i", 0.0343, 0, 0.8241], ["S", "4i", 0.3383, 0, 0.9432], ["S", "8j", 0.1411, 0.2518, 0.5661]], "relaxed_in": "r²SCAN+rVV10", "starting_structure": "a calculated one, made by putting other elements into a structure from the Materials Project or the Crystallography Open Database and relaxing it with the learned potential PET-OMat"}, "values": {"refractive_index_at_long_wavelengths": 2.6, "electronic_permittivity": 6.77, "refractive_index_at_589_nm": 2.84, "refractive_index_at_589_nm_by_polarisation": {"at 38° from a": 2.54, "at 26° from c": 2.81, "along b": 3.14}, "birefringence_at_long_wavelengths": 0.405, "birefringence_at_589_nm": 0.608, "abbe_number": null, "onset_of_direct_absorption_at_1_per_μm_eV": 2.72, "onset_above_band_gap_eV": 0.34, "onset_of_direct_absorption_at_10_per_μm_eV": 3.06, "direct_absorption_at_589_nm_per_μm": 0, "efficiency_of_an_ideal_solar_cell_0.5_μm_thick_by_direct_absorption_percent": 7.3}, "ground_state": {"method": "r²SCAN+rVV10", "program": "dft", "energy_above_hull_meV_per_atom": 19, "magnetic_order": "none"}, "notes_on_the_results": {"notes": ["Every transition is moved up by 0.46 eV, which makes the least direct gap 2.55 eV, as in HSE06. The band gap in HSE06 is 2.38 eV, and without phonons nothing is absorbed between the two.", "The transition across r²SCAN+rVV10's least direct gap, at the zone-boundary point k = (1, 0, 0), is forbidden or nearly so: its Kane energy 2|p|²/m is under 0.01 eV. The first transition at that point whose mean Kane energy is 1 eV or more lies 0.84 eV higher.", "Some polarisation reaches 1 per μm at 2.70 eV, and at 2.93 eV all of them do, a spread of 0.22 eV. The first polarisation lies along b and the last at 43° from a, 90° apart.", "Up to 10 eV, the mean ε₂, smoothed, has peaks of 9.3 at 4.3 eV and 6.2 at 7.1 eV.", "The mean index rises by 0.2532 from 656 to 486 nm, for an Abbe number of 7.3, which doesn't count, since the crystal absorbs at or near those wavelengths.", "Sunlight (AM1.5G) offers 7.7 mA/cm² above the band gap of 2.38 eV, of which a film 500 nm thick on a mirror, with no reflection at its front, absorbs 3.8 by direct transitions. With only the radiative loss of a perfect absorber with that gap, a film's efficiency would be 7.3%.", "Spin–orbit coupling, which is left out, narrows the least direct gap by 0.23 eV, and may move the onsets by as much. A solar cell's efficiency could be far from this one."]}, "run_times": {"this_property": ["HSE06 single point with band energies (14 atoms, 36 k-points, bands at 7 k-points): 32 s on 16 vCPUs (AMD EPYC).", "r²SCAN+rVV10 single point with independent-particle optics, 2 runs (14 atoms, 60 k-points): 34 s (1 k-point for the optics, 34 empty bands) and 7.7 min (70 empty bands) on 4 vCPUs (AMD EPYC).", "Together these used 42 vCPU-minutes."]}}